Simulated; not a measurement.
{"formula": "Sr9Cu2Zn4O14", "space_group": "C2/m", "property": "pair of antisites", "of": {"defect": "Cu and Zn on each other's sites", "charge": 0}, "method": {"name": "r²SCAN supercell, relaxed in a fixed cell", "program": "dft", "known_error": "It wasn't checked against measurement; in our tests larger cells changed it by up to 0.52 eV, and may change it by more where the two atoms aren't neighbours or leave their sites."}, "notes": ["Two nearby atoms of unlike elements, from among Cu, Sr and Zn, were exchanged in a supercell of 87 atoms that repeats every 10.8 Å, and all atoms were relaxed in the fixed cell.", "Only the neutral defect was calculated, though in a crystal with a gap a charged one may cost less.", "An element's sites are numbered in the order in which the structure lists them.", "The remaining notes are on the crystal's structure and ground state.", "r²SCAN binds monovalent Cu in oxides too weakly against divalent Cu and the metal, by about 0.1 eV for each Cu atom in our test against measurement. So it makes Cu₂O unstable against CuO and Cu, though the real one is stable.", "r²SCAN puts Cu's and Ag's filled d levels too high, so such a compound's gap is typically 0.8 to 1.5 eV too narrow, and can close."], "values": {"energy_to_exchange_two_nearby_atoms_eV": 1.71}, "structure": {"cell": {"a": 22.109, "b": 3.614, "c": 11.298, "beta": 98.62}, "sites": [["Sr", "2a", 0, 0, 0], ["Sr", "4i", 0.0096, 0, 0.3087], ["Sr", "4i", 0.1866, 0, 0.3977], ["Sr", "4i", 0.1862, 0, 0.7251], ["Sr", "4i", 0.1934, 0, 0.0703], ["Cu", "4i", 0.3933, 0, 0.1238], ["Zn", "4i", 0.3899, 0, 0.7972], ["Zn", "4i", 0.3975, 0, 0.4616], ["O", "4i", 0.0811, 0, 0.5906], ["O", "4i", 0.0936, 0, 0.1437], ["O", "4i", 0.2974, 0, 0.7689], ["O", "4i", 0.3033, 0, 0.4297], ["O", "4i", 0.3095, 0, 0.0986], ["O", "4i", 0.4114, 0, 0.6355], ["O", "4i", 0.4748, 0, 0.1497]], "relaxed_in": "r²SCAN", "starting_structure": "a measured one from the Crystallography Open Database"}, "ground_state": {"method": "r²SCAN", "program": "dft", "energy_above_hull_meV_per_atom": 2, "magnetic_order": "none"}, "notes_on_the_results": {"notes": ["The cheapest pair is Cu–Zn2 (3.80 Å), whose exchange takes 1.71 eV.", "The mean distance to the atoms that were nearest to each site goes from 1.81 to 1.77 Å with Zn on Cu's site (2 O) and from 1.99 to 2.18 Å with Cu on Zn2's site (4 O, which end at 1.91 to 2.62 Å). Those atoms are each site's nearest before the swap, and needn't be so afterwards. The distances that shorten by 0.4 Å or more, to under 3.6 Å, are 2 Cu–Sr from 3.70 to 3.29 Å.", "The crystal's gap in r²SCAN is 2.34 eV, and the swap leaves 4.0 electrons in it, about 0.5 eV above the valence band. Further filled levels lie up to about 0.2 eV above the valence band.", "A learned potential (PET-OMat) gave DFT its first guesses, and found no other low minimum by pushing the atoms around this pair, leaving aside any in which it goes back. Also relaxed: Cu–Zn1 (3.68 Å), 0.07 eV higher; Sr4–Zn2 (3.16 Å), 0.62 eV higher; Sr2–Zn2 (3.70 Å), 0.77 eV higher; Sr1–Zn1 (3.57 Å), 0.78 eV higher; Sr5–Zn1 (3.12 Å), 0.82 eV higher; Sr1–Zn2 (6.26 Å), 0.84 eV higher; another Sr1–Zn2 (6.26 Å), 0.84 eV higher; Sr2–Zn1 (3.23 Å), 0.89 eV higher; Cu–Sr4 (3.19 Å), 0.92 eV higher; Sr2–Zn2 (3.55 Å), 0.94 eV higher. Further pairs were relaxed only with that potential, which puts Sr5–Zn2 (6.20 Å), another Sr5–Zn2 (6.20 Å), Cu–Sr5 (3.24 Å) and 8 more higher, though it can misrank them, but can't rule out Sr5–Zn2 (5.83 Å)."]}, "run_times": {"this_property": ["The learned potential PET-OMat, relaxations of a supercell with an antisite pair (87 atoms, 23 defect positions): 85 s on 16 vCPUs (AMD EPYC).", "r²SCAN relaxation in a fixed cell, 11 runs (87 atoms, 6 k-points): from 30 s to 52 s (both of those: 5 steps) on 16 vCPUs (AMD EPYC), summing to 7.2 min.", "r²SCAN single point, 23 runs: from 10 s (29 atoms, 45 k-points) to 66 s (87 atoms, 6 k-points, spin-polarised) on 16 vCPUs (AMD EPYC), summing to 19 min.", "r²SCAN single point (29 atoms, 18 k-points): 28 s on 4 vCPUs (AMD EPYC).", "Together these used 7.4 vCPU-hours.", "Its runs, timed or not, include those on the perfect crystal."]}}